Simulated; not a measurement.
{"formula": "C4H9N4Sb", "space_group": "P-1", "property": "band gap", "method": {"name": "HSE06, without phonons or spin–orbit coupling, but for the values that name the coupling", "program": "dft", "known_error": ""}, "notes": ["HSE06's band edges were sought on its k-mesh, at points where the ground state's bands lie at or near their edges, and where its own levels pointed to a narrower gap. So a place that symmetry doesn't fix is usually taken from those bands, and is only rough.", "The change that spin–orbit coupling makes to the gap is from HSE06 made self-consistent with it.", "Coordinates of k are in the reciprocal axes of the conventional cell.", "The remaining notes are on the crystal's structure and ground state.", "r²SCAN makes azides too stable beside N₂. So an azide can seem stable though the real one would release energy by giving off N₂."], "structure": {"cell": {"a": 6.589, "b": 6.842, "c": 8.566, "alpha": 98.18, "beta": 97.39, "gamma": 102.18}, "sites": [["Sb", "2i", 0.1426, 0.3401, 0.0063], ["C", "2i", 0.0663, 0.7777, 0.3929], ["C", "2i", 0.2201, 0.7164, 0.2865], ["C", "2i", 0.3461, 0.585, 0.3679], ["C", "2i", 0.3708, 0.9056, 0.2572], ["N", "2i", 0.0613, 0.8605, 0.8652], ["N", "2i", 0.1009, 0.5987, 0.1334], ["N", "2i", 0.2012, 0.7808, 0.8328], ["N", "2i", 0.3308, 0.6995, 0.8041], ["H", "2i", -0.0232, 0.875, 0.3378], ["H", "2i", 0.0437, 0.3569, 0.5877], ["H", "2i", 0.151, 0.8635, 0.5087], ["H", "2i", 0.2429, 0.4436, 0.3833], ["H", "2i", 0.284, 1.0041, 0.2015], ["H", "2i", 0.4268, 0.6651, 0.4863], ["H", "2i", 0.4655, 0.5475, 0.299], ["H", "2i", 0.4655, 0.9939, 0.3689], ["H", "2i", 0.4771, 0.8621, 0.1777]], "relaxed_in": "r²SCAN+rVV10", "starting_structure": "a measured one from the Crystallography Open Database"}, "values": {"band_gap_eV": 3.52, "gap_type": "indirect", "valence_top_at": "near k = (0.19, 0.12, −0.27)", "conduction_bottom_at": "zone-boundary point k = (0.5, 0, −0.5)", "least_direct_gap_eV": 3.68, "least_direct_gap_at": "zone-boundary point k = (0.5, 0, −0.5)", "band_gap_with_spin_orbit_eV": 3.5, "least_direct_gap_with_spin_orbit_eV": 3.66}, "ground_state": {"method": "r²SCAN+rVV10", "program": "dft", "energy_above_hull_meV_per_atom": 255, "band_gap_eV": 2.74, "band_gap_with_spin_orbit_eV": 2.71, "magnetic_order": "none"}, "notes_on_the_results": {"notes": ["The remaining notes are on the crystal's structure and ground state.", "Its volume ends 6% smaller than in the measured structure from which it began. The calculation leaves out thermal and zero-point expansion."]}, "run_times": {"this_property": ["HSE06 single point with band energies, 2 runs (36 atoms): 11 s (12 k-points, bands at 2 k-points) and 23 s (30 k-points, bands at 8 k-points) on 16 vCPUs (AMD EPYC).", "HSE06+SOC single point with band energies (36 atoms, 12 k-points, bands at 2 k-points): 1.8 min on 16 vCPUs (Intel Xeon).", "Together these used 37 vCPU-minutes."]}}